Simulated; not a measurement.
{"formula": "Zn2SnS4", "space_group": "P-42m", "property": "effective masses", "method": {"name": "r²SCAN without spin–orbit coupling or phonons, as the bare bands' conductivity masses, averaged over each edge's carriers at 300 K", "program": "The DFT code and BoltzTraP2 26.3.1", "known_error": "In our tests against HSE06 with spin–orbit coupling, r²SCAN's mean masses were 8% off for the electrons of 12 semiconductors and 13% off for the holes of nine, which were mostly too light."}, "notes": ["A carrier's mass is the harmonic mean over directions.", "The distance to the next band is the least at one k-point, among the states within 0.1 eV of the edge.", "The remaining notes are on the crystal's structure and ground state.", "The gap in r²SCAN is typically 20 to 30% too narrow, by our tests."], "caution": "The crystal's structure or ground state is in some doubt; see the notes after the results.", "values": {"electron_mass_mₑ": 0.26, "electron_masses_by_direction_mₑ": {"in the ab plane": 0.26, "along c": 0.25}, "electron_density_of_states_mass_mₑ": 0.25, "effective_density_of_conduction_states_at_300_K_per_cm3": 3.2e+18, "conduction_bottom_at": "Γ", "distance_to_the_next_conduction_band_eV": 1.62, "hole_mass_mₑ": 0.96, "hole_masses_by_direction_mₑ": {"in the ab plane": 1.0, "along c": 0.83}, "hole_density_of_states_mass_mₑ": 1.2, "effective_density_of_valence_states_at_300_K_per_cm3": 3.1e+19, "valence_top_at": "Γ", "distance_to_the_next_valence_band_eV": 0.05}, "structure": {"cell": {"a": 5.417, "c": 5.317}, "sites": [["Zn", "2e", 0.5, 0, 0], ["Sn", "1b", 0.5, 0.5, 0.5], ["S", "4n", 0.2352, 0.2352, 0.2534]], "relaxed_in": "r²SCAN", "starting_structure": "a calculated one from the Alexandria database"}, "ground_state": {"method": "r²SCAN", "program": "dft", "energy_above_hull_meV_per_atom": 48, "magnetic_order": "none"}, "notes_on_the_results": {"notes": ["The remaining notes are on the crystal's structure and ground state.", "Another structure of this formula, one built by analogy in space group I-42m, lies 5 meV per atom below the crystal."]}, "run_times": {"this_property": ["r²SCAN single point with band energies, 3 runs (7 atoms, 54 k-points): from 6 s (bands at 45 k-points) to 16 s (bands at 182 k-points) on 4 vCPUs (AMD EPYC), summing to 31 s.", "r²SCAN single point with band energies, 3 runs (7 atoms, 54 k-points): from 6 s (bands at 254 k-points) to 8 s (bands at 320 k-points) on 16 vCPUs, summing to 21 s.", "BoltzTraP2, band interpolation and Boltzmann transport (7 atoms, 4 bands, 633 irreducible k-points): 24 s on 4 vCPUs (AMD EPYC).", "Together these used 9.3 vCPU-minutes."]}}